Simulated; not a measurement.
{"formula": "PbSe", "space_group": "Fm-3m", "property": "relaxed structure and ground state", "method": {"name": "vdW-DF-cx", "program": "VASP 6.6.1", "in_general": "The crystal is relaxed with density functional theory in VASP, a plane-wave PAW code, using vdW-DF-cx, a nonlocal van der Waals functional, with spin. DFT starts from a learned potential's guess (PET-MAD or PET-OMat) where that lies near the starting structure, and from the starting structure too where the guess goes far. A few collinear magnetic orders are tried wherever a moment survives, and the relaxation keeps the starting symmetry unless such an order lowers it. All this is at 0 K, for perfectly ordered crystals, without zero-point energy, spin–orbit coupling or a Hubbard U. VASP gives the energies, forces and stresses, and our own optimiser moves the atoms and the cell, with the stress corrected for the finite cutoff.", "caveats": ["Spin–orbit coupling, which is left out, may narrow or close this gap. In our tests on 186 insulators with lead, pooled over methods from PBE and r²SCAN to hybrids and G₀W₀, it took 0.3 eV off the gap in the median, and up to 1.4."]}, "values": {"volume_Å3_per_atom": 28.58, "density_g_per_cm3": 8.31, "formation_energy_eV_per_atom": -0.545, "band_gap_eV": 0.25, "least_direct_gap_eV": 0.25, "magnetic_order": "none"}, "structure": {"cell": {"a": 6.115}, "sites": [["Pb", "4a", 0, 0, 0], ["Se", "4b", 0.5, 0.5, 0.5]], "relaxed_in": "vdW-DF-cx", "starting_structure": "a measured one from the Crystallography Open Database", "before_relaxation": {"space_group": "Fm-3m", "cell": {"a": 6.121}, "sites": [["Pb", "4a", 0, 0, 0], ["Se", "4b", 0.5, 0.5, 0.5]]}}, "measured": ["Measured at 298 K: a = 6.121 Å (Noda et al., Acta Crystallographica C, 1987; COD 9011360). The relaxed volume is 0.3% smaller."], "notes_on_the_results": {"notes": ["Relaxed PbSe: space group Fm-3m, 2 atoms in the primitive cell, 28.58 Å³ per atom, 8.31 g/cm³", "Neighbours: Pb has 6 Se at 3.06 Å [PbSe₆ octahedron]. Se has 6 Pb at 3.06 Å.", "Formation energy: −0.545 eV per atom, from fcc Pb (space group Fm-3m) and trigonal Se (space group P3_121).", "Magnetism: no moments survive from a start with parallel spins.", "Band gap (vdW-DF-cx): 0.25 eV, direct, at L. Spin–orbit coupling, which is left out, may narrow or close this gap. In our tests on 186 insulators with lead, pooled over methods from PBE and r²SCAN to hybrids and G₀W₀, it took 0.3 eV off the gap in the median, and up to 1.4."]}, "run_times": {"this_calculation": ["VASP, vdW-DF-cx single point, 2 runs (2 atoms): 13 s (5×5×5 k-mesh, spin-polarised, light settings) and 14 s (7×7×7 k-mesh) on 16 vCPUs.", "The learned potential PET-OMat, finite-difference Hessian to precondition DFT's relaxation (2 atoms): 8 s on 4 vCPUs (Intel Xeon).", "VASP, vdW-DF-cx relaxation (2 atoms, 5×5×5 k-mesh, 3 steps): 33 s on 16 vCPUs (AMD EPYC).", "VASP, vdW-DF-cx single point with band energies (2 atoms, 7×7×7 k-mesh, bands at 104 k-points): 30 s on 16 vCPUs (AMD EPYC).", "Together these used 25 vCPU-minutes."]}}